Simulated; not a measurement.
{"formula": "CdSe6Br2", "space_group": "C2/m", "property": "one free layer's structure and bands, and the energy to peel it off the crystal", "method": {"name": "r²SCAN+rVV10, with HSE06 for the gap that is marked so", "program": "dft", "known_error": "In our tests its exfoliation energies lay within the wide scatter of measurements for three crystals and 35% under the one measurement for a fourth, the gaps of 11 monolayers were on average a fifth narrower than tunnelling spectra give on a substrate (which itself narrows them), and the ionisation energies of three dichalcogenides were within 0.15 eV of the usual values on a substrate, so that with the narrow gaps their affinities came out 0.4 to 0.6 eV too large, while wide-gap BN's ionisation energy was 1.5 eV too small. Those tests were all without HSE06."}, "notes": ["Here k is in the reciprocal vectors of the layer's cell.", "The layer's values leave out spin–orbit coupling.", "The shortest contact between the crystal's layers is Se–Br.", "The layer was relaxed with about 14 Å of vacuum between its images, keeping its symmetry, and wasn't tested for distortions or unstable vibrations. Its cell is converged to about 0.3% by its stress, with any steps made between relaxations in fixed cells.", "The space group and the ground state are the bulk crystal's, as are the sizes of the errors in the later notes, though their warnings about the method hold for the layer too.", "The remaining notes are on the crystal's structure and ground state.", "The gap in r²SCAN+rVV10 is typically 20 to 30% too narrow, by our tests."], "caution": "Some of these results are doubtful; see the notes after them.", "values": {"exfoliation_energy_meV_per_Å2": 19.9, "exfoliation_energy_meV_per_atom": 83, "layer_band_gap_eV": 1.55, "layer_gap_is_direct": false, "layer_least_direct_gap_eV": 1.67, "layer_valence_top_at": "a point near k = (0.36, 0.02)", "layer_conduction_bottom_at": "a point near k = (0.21, 0.35)", "layer_band_gap_hse06_eV": 2.18, "layer_ionisation_energy_eV": 5.76, "layer_electron_affinity_eV": 4.22, "layer_magnetic_order": "none", "layer_thickness_between_outermost_nuclei_Å": 3.8, "layer_strain_when_freed_percent": {"least": -4.6, "greatest": 4.1}, "layer_spacing_in_the_crystal_Å": 6.65, "shortest_contact_between_layers_Å": 3.55}, "structure": {"free_layer": {"layer_group_in_its_standard_setting": "p112/m", "cell": {"a": 4.094, "b": 9.308, "gamma": 103.03}, "columns": ["element", "x", "y", "height_Å"], "atoms": [["Cd", 0.0, 0.0, 0.0], ["Se", 0.0921, 0.6306, -1.899], ["Se", 0.9079, 0.3694, -1.899], ["Se", 0.2087, 0.3188, 0.0], ["Se", 0.7913, 0.6812, 0.0], ["Se", 0.0921, 0.6306, 1.899], ["Se", 0.9079, 0.3694, 1.899], ["Br", 0.5, 0.0, -1.869], ["Br", 0.5, 0.0, 1.869]], "relaxed_in": "r²SCAN+rVV10"}, "bulk_crystal": {"cell": {"a": 9.142, "b": 13.301, "c": 4.133, "beta": 98.39}, "sites": [["Cd", "2a", 0, 0, 0], ["Se", "4i", 0.3074, 0, 0.1785], ["Se", "8j", 0.127, 0.3562, 0.1074], ["Br", "4h", 0, 0.1423, 0.5]], "relaxed_in": "r²SCAN+rVV10", "starting_structure": "a calculated one from the Alexandria database"}}, "ground_state": {"method": "r²SCAN+rVV10", "program": "dft", "energy_above_hull_meV_per_atom": 41, "magnetic_order": "none"}, "notes_on_the_results": {"notes": ["Where the edges lie is less sure than the gap, since other valleys may come close.", "In HSE06, by the DFT code, at the same positions and without spin–orbit coupling, the layer's gap is 2.18 eV, indirect by 0.13 eV. The crystal's gap in HSE06 is 2.10 eV."]}, "run_times": {"this_property": ["r²SCAN+rVV10 single point, 8 runs (9 atoms): from 17 s (18 k-points, cell with vacuum) to 37 s (72 k-points) on 4 vCPUs (Intel Xeon), summing to 3.7 min.", "r²SCAN+rVV10 relaxation in a fixed cell, 7 runs (9 atoms, 18 k-points, cell with vacuum): from 8 s to 20 s (both of those: 5 steps) on 16 vCPUs (Intel Xeon), summing to 1.7 min.", "r²SCAN+rVV10 single point with band energies, 3 runs (9 atoms, 18 k-points, cell with vacuum): from 17 s (bands at 63 k-points) to 30 s (bands at 48 k-points) on 16 vCPUs (Intel Xeon), summing to 67 s.", "HSE06 single point with band energies (9 atoms, 20 k-points, bands at 3 k-points, cell with vacuum): 33 s on 32 vCPUs (Intel Xeon).", "HSE06 single point with band energies (9 atoms, 64 k-points, bands at 5 k-points): 38 s on 16 vCPUs (Intel Xeon).", "Together these used 87 vCPU-minutes."]}}